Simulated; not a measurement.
{"material": "amorphous Nb₄₀Ta₃₀Ti₃₀ oxide", "nominal_atomic_percent": {"Nb": 11.94, "O": 70.15, "Ta": 8.96, "Ti": 8.96}, "how_its_cells_were_made": "The learned potential PET-MAD-S 1.6 cooled 6 melts of about 100 atoms (starting temperature 4100 to 4400 K) at 90 to 97 K/ps, with its pressure corrected to DFT's, to 45% of their starting temperature, and then to 300 K in a few ps. VASP, in r²SCAN+rVV10 without spin, then relaxed each glass's atoms and volume at 0 K. Springs kept the hot anions from pairing. So fast a quench leaves more disorder than a real glass has, and the composition may really crystallise or unmix.", "cell": "Number 3 of 6. One cell's values scatter about the glass's.", "atoms_in_the_cell": {"Nb": 11, "O": 68, "Ta": 9, "Ti": 9}, "structure": {"method": "A learned potential's quench, last relaxed in r²SCAN+rVV10 by our DFT code.", "cubic_cell_side_angstrom": 10.792, "positions_angstrom": {"Nb": [[1.54, 2.77, 5.21], [1.45, 7.53, 5.53], [4.54, 9.16, 2.91], [5.89, 2.09, 4.25], [0.17, 10.69, 7.16], [0.13, 5.58, 8.95], [8.95, 6.63, 6.44], [5.98, 1.2, 1.35], [7.7, 2.21, 8.92], [5.63, 0.46, 6.89], [6.01, 8.26, 0.06]], "O": [[10.04, 9.31, 1.17], [6.86, 4.61, 0.63], [6.92, 9.61, 6.64], [1.85, 9.66, 10.11], [3.69, 10.02, 4.38], [7.11, 5.96, 6.26], [9.61, 0.13, 5.72], [1.47, 0.87, 5.6], [3.44, 7.6, 3.31], [8.01, 9.03, 10.36], [4.57, 5.12, 7.74], [5.4, 6.4, 9.95], [5.09, 1.93, 8.02], [7.56, 3.1, 4.69], [0.06, 7.35, 6.79], [8.2, 2.17, 7.1], [1.26, 9.19, 4.77], [1.2, 5.4, 2.08], [9.38, 1.65, 3.45], [4.66, 1.6, 5.54], [2.69, 6.31, 10.64], [3.09, 6.5, 5.87], [8.68, 8.13, 5.28], [7.9, 0.92, 1.14], [4.44, 7.83, 1.17], [0.03, 0.72, 0.48], [2.22, 1.97, 9.51], [0.65, 6.48, 4.33], [8.48, 9.94, 3.2], [10.19, 6.94, 10.1], [9.23, 2.2, 9.81], [5.89, 8.82, 9.12], [7.4, 7.16, 0.86], [1.66, 9.57, 7.42], [8.19, 7.5, 7.97], [3.6, 4.83, 1.97], [10.52, 2.87, 5.87], [5.75, 9.89, 1.17], [0.18, 4.05, 9.89], [6.19, 2.3, 10.32], [7.19, 4.07, 8.65], [4.27, 10.15, 7.09], [5.35, 4.15, 5.07], [1.42, 7.97, 1.54], [4.19, 1.59, 0.82], [5.49, 0.52, 3.13], [0.55, 10.74, 2.78], [2.88, 10.17, 2.07], [9.45, 6.66, 2.08], [6.11, 8.76, 3.91], [7.04, 0.37, 8.56], [7.05, 0.73, 5.13], [2.76, 4.2, 4.42], [2.55, 3.41, 6.7], [4.1, 10.79, 9.55], [0.28, 1.27, 8.26], [9.7, 5.2, 7.64], [1.84, 5.66, 8.21], [0.52, 3.66, 3.65], [4.1, 3.92, 9.93], [6.03, 2.78, 2.45], [9.59, 9.82, 8.15], [2.41, 1.93, 3.55], [8.99, 4.28, 2.45], [6.72, 5.86, 3.31], [9.1, 5.41, 4.83], [1.42, 2.84, 0.98], [3.51, 7.84, 8.54]], "Ta": [[9.44, 0.34, 2.12], [7.78, 9.28, 8.44], [9.0, 1.89, 5.37], [4.05, 1.89, 9.72], [2.81, 6.6, 1.71], [3.79, 4.75, 6.04], [1.27, 9.77, 1.08], [5.87, 4.58, 9.87], [2.14, 3.66, 2.43]], "Ti": [[2.06, 10.75, 3.96], [10.33, 5.28, 3.2], [3.07, 9.57, 8.65], [3.47, 6.13, 9.01], [7.14, 4.97, 4.81], [9.24, 7.81, 0.59], [0.48, 2.14, 10.17], [7.78, 5.53, 1.9], [7.59, 9.46, 4.75]]}}, "density": {"method": "The volume that VASP's r²SCAN+rVV10 gave after the learned potential's quench.", "known_error": "It was 4% from the measured density (root mean square) in 45 oxide glasses and dense films.", "g_per_cm3": 5.51}, "thermal_conductivity": {"method": "Calculated by the harmonic theory of Allen and Feldman, in r²SCAN+rVV10 without spin, by our plane-wave PAW DFT code. That relaxed the cell's atoms again at its volume, to 0.003 eV/Å, and found its force constants by perturbation theory, at 500 eV and Γ. They were interpolated to 4×4×4 wavevectors, with the long-ranged forces of the Born charges. A mode's diffusivity sums its couplings to the others by the heat flux, and we gave that sum's delta function a Gaussian's standard deviation of 1.2 meV, which is four spacings of the lower half of the modes. The modes have Bose–Einstein statistics, and the structure is frozen at every temperature. Anharmonicity, the long free paths of sound waves, any electrons' heat and a film's interfaces are left out.", "known_error": "It usually reads low, and it failed its check on films. For about 55 bulk oxide glasses at room temperature, it gave a median 0.8 of the measured value, and 0.65 to 1.1 for eight in ten. About a quarter of those were measured as diffusivities, which we multiplied by our own heat capacities. For 19 oxide and nitride films the median was 0.8 too, but that range was 0.5 to 1.6, and it predicted the changes between one laboratory's films no better than assuming none. In–Zn and In–Ga–Zn oxides read 0.45 to 0.75, and no oxide of Hf or Zr could be checked. Other temperatures are nearly unchecked, and the cold values can be much lower still, as Si₃N₄'s was at 100 K.", "cautions": ["Some of these results are doubtful; see the notes after them."], "at_300_k_w_per_m_k": 0.815, "along_x_y_and_z_at_300_k_w_per_m_k": [0.811, 0.797, 0.838], "by_temperature_w_per_m_k": {"100 K": 0.409, "150 K": 0.564, "200 K": 0.675, "250 K": 0.756, "300 K": 0.815, "400 K": 0.892, "500 K": 0.937, "600 K": 0.964}, "notes_on_the_results": {"cautions": ["In this cell, some interpolated modes away from Γ are imaginary, and are left out.", "In this cell, halving or doubling the Gaussian changes the value at 100 K by 11%."]}}, "dielectric_response": {"method": "Perturbation theory in r²SCAN+rVV10 by our DFT code, on a shifted 2×2×2 mesh, with the ions' part from the harmonic modes at Γ. One soft mode can dominate that part in a cell.", "known_error": "These weren't themselves checked against measurements. In 356 oxide cells both constants were a median 2% above those of a method in VASP, whose static constant erred by about 25% against measured oxides. That one was 1.6 to 1.8 times too high for five of nine films with much La or Zr, and only 0.4 to 0.6 of the four highest measured constants, those of Nb₂O₅, SrTa₂O₆, LaLuO₃ and a bismuth borate.", "electronic_dielectric_constant": 4.89, "static_dielectric_constant": 24.3, "mean_born_charges_e": {"Nb": 5.98, "O": -2.57, "Ta": 6.53, "Ti": 5.56}}, "run_times": ["r²SCAN+rVV10 relaxation, perturbation theory with a field and Allen–Feldman sums in our DFT code (97 atoms): 542 s on 16 vCPUs (AMD EPYC)."]}